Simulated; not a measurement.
{"formula": "C8H13NO3", "space_group": "P-1", "property": "effective masses", "method": {"name": "r²SCAN+rVV10 without spin–orbit coupling or phonons, as the bare bands' conductivity masses, averaged over each edge's carriers at 300 K", "program": "The DFT code and BoltzTraP2 26.3.1"}, "notes": ["A carrier's mass is the harmonic mean over directions.", "The distance to the next band is the least at one k-point, among the states within 0.1 eV of the edge.", "Values are capped at 50 mₑ. A heavier mass is only rough, and the interpolation's noise can make it far too light.", "Coordinates of k are in the reciprocal axes of the conventional cell.", "The remaining notes are on the crystal's structure and ground state.", "In a crystal of molecules, the gap in r²SCAN+rVV10 was typically 35 to 45% narrower than by G₀W₀ in our tests."], "structure": {"cell": {"a": 4.968, "b": 8.446, "c": 10.596, "alpha": 111.2, "beta": 101.44, "gamma": 93.61}, "sites": [["C", "2i", 0.0677, 0.4416, 0.3197], ["C", "2i", 0.1452, 0.3915, 0.181], ["C", "2i", 0.2954, 0.1811, 0.686], ["C", "2i", 0.3116, -0.0106, 0.6242], ["C", "2i", 0.315, 0.243, 0.8432], ["C", "2i", 0.4039, 0.9951, 0.1453], ["C", "2i", 0.4218, 0.0508, 0.302], ["C", "2i", 0.4356, 0.8095, 0.0855], ["H", "2i", 0.1018, 0.2101, 0.6349], ["H", "2i", 0.1548, 0.503, 0.1513], ["H", "2i", 0.1342, 0.9164, 0.6356], ["H", "2i", 0.1312, 0.1818, 0.8599], ["H", "2i", 0.2045, 0.5845, 0.513], ["H", "2i", 0.2118, 0.0205, 0.091], ["H", "2i", 0.2431, 0.9829, 0.3169], ["H", "2i", 0.3, 0.9468, 0.5127], ["H", "2i", 0.3538, 0.3554, 0.1933], ["H", "2i", 0.3205, 0.3817, 0.8908], ["H", "2i", 0.4082, 0.1879, 0.3471], ["H", "2i", 0.4645, 0.2525, 0.6671], ["H", "2i", 0.4217, 0.9298, 0.867], ["O", "2i", 0.0349, 0.7497, 0.9238], ["O", "2i", 0.1428, 0.6248, 0.6643], ["O", "2i", 0.2538, 0.5611, 0.4205], ["N", "2i", 0.2687, 0.689, 0.9832]], "relaxed_in": "r²SCAN+rVV10", "starting_structure": "a measured one from the Crystallography Open Database"}, "values": {"electron_mass_mₑ": 3.9, "electron_masses_by_direction_mₑ": {"at 2° from c": 2.1, "at 9° from the normal to the bc plane": 3.7, "normal to the ac plane": "over 50"}, "electron_density_of_states_mass_mₑ": 4.5, "effective_density_of_conduction_states_at_300_K_per_cm3": 2.4e+20, "conduction_bottom_at": "zone-boundary point k = (0.5, 0, −0.5)", "distance_to_the_next_conduction_band_eV": 0.21, "hole_mass_mₑ": 6.7, "hole_masses_by_direction_mₑ": {"at 9° from c": 3.3, "at 11° from the normal to the bc plane": 8.7, "at 3° from the normal to the ac plane": 35}, "hole_density_of_states_mass_mₑ": 7.5, "effective_density_of_valence_states_at_300_K_per_cm3": 5.1e+20, "valence_top_at": "zone-boundary point k = (0, 0.5, 0)", "distance_to_the_next_valence_band_eV": 0.02}, "ground_state": {"method": "r²SCAN+rVV10", "program": "dft", "energy_above_hull_meV_per_atom": 205, "magnetic_order": "none"}, "notes_on_the_results": {"notes": ["Electrons, whose edge lies at the zone-boundary point k = (0.5, 0, −0.5): 2.09 mₑ at 2° from c, 3.66 at 9° from the normal to the bc plane and 57 normal to the ac plane, with a harmonic mean of 3.90. Their density-of-states mass, with all bands and valleys, is 4.50 mₑ. At the edge's own wavevector, the next band lies 0.47 eV higher. Among the states within 0.1 eV of the edge, that vertical distance falls to about 0.21 eV.", "The remaining notes are on the crystal's structure and ground state.", "Its volume ends 6% smaller than in the measured structure from which it began. The calculation leaves out thermal and zero-point expansion."], "on_the_method": {"known_error": "We have no test on crystals of molecules or on bands as narrow as its electrons' and holes', whose masses depend strongly on the functional, and whose real carriers often hop as small polarons."}}, "run_times": {"this_property": ["r²SCAN+rVV10 single point with band energies, 5 runs (50 atoms, 36 k-points): from 9 s (bands at 20 k-points) to 29 s (bands at 320 k-points) on 16 vCPUs (AMD EPYC), summing to 99 s.", "BoltzTraP2, band interpolation and Boltzmann transport (50 atoms, 5 bands, 372 irreducible k-points): 5 s on 4 vCPUs (Intel Xeon).", "Together these used 27 vCPU-minutes."]}}